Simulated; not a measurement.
{"formula": "NbCoP", "space_group": "Pnma", "property": "orbital make-up of the electronic states", "method": {"name": "r²SCAN, with Löwdin's projections of the states", "program": "our DFT code", "known_error": "In our tests on 61 crystals, our DFT code and VASP agreed within 0.05 eV on a centre and 1 point on a share nine times in ten, but another choice of orbitals often changes a share by 10 to 60% of itself, and typically moves a centre by 0.1 eV, or by 0.3 for an early metal's d and 0.7 for a metal's p."}, "notes": ["Our DFT code projects the states on free atoms' orbitals, made orthogonal by Löwdin's method, and our own script averages over energy, so counts and shares are approximate.", "A shell's centre is the mean energy of the middle 80% of its filled states, over all its element's atoms, and its marks are the means around their 10% and 90% points. Its count includes its share of the bonds, so a formally empty shell has one too.", "Energies are from the Fermi level, and states are counted down to −12 eV, or −17 for Nb 4d and P 3p. A shell may have gaps between its marks, so its centre is a mean and needn't be a level. Weight in a distant band can pull a mark far out, and the centre too.", "Densities of states are of both spins, and are converged to about 5%, except beside narrow peaks and in dips. Those at the Fermi level are averaged over about 0.1 eV, so beside a steep edge they take in its tail.", "The rest of the states lies in shells that aren't named, such as most elements' outer s, or in no orbital, as between the atoms. Most metals' empty p shells aren't projected on, so their neighbours' counts and shares take in part of that weight.", "The remaining notes are on the crystal's structure and ground state.", "r²SCAN can give a metal moments that are too large, or that the real one lacks, and can choose the wrong order."], "structure": {"cell": {"a": 6.11, "b": 3.578, "c": 6.951}, "sites": [["Nb", "4c", 0.0218, 0.25, 0.1724], ["Co", "4c", 0.1436, 0.25, 0.5644], ["P", "4c", 0.2803, 0.25, 0.881]], "relaxed_in": "r²SCAN", "starting_structure": "a calculated one from the Materials Project"}, "values": {"filled_shells": {"Nb 4d": {"electrons_per_atom": 4.5, "centre_eV": -3.39, "lower_mark_eV": -8.1, "upper_mark_eV": -0.7}, "Co 3d": {"electrons_per_atom": 7.9, "centre_eV": -2.44, "lower_mark_eV": -4.9, "upper_mark_eV": -0.9}, "P 3p": {"electrons_per_atom": 3.6, "centre_eV": -5.73, "lower_mark_eV": -7.5, "upper_mark_eV": -3.2}}, "states_at_the_fermi_level_per_eV_per_atom": 0.44, "mean_states_per_eV_per_atom_in_ranges_from_the_fermi_level": {"−1.5 to 0 eV": 0.72, "−0.3 to 0 eV": 0.48, "0 to 0.3 eV": 0.43, "0 to 1.5 eV": 0.65}, "shares_at_the_fermi_level_percent": {"Nb 4d": 47, "Co 3d": 42, "P 3p": 6, "the rest": 5}, "states_at_the_fermi_level_per_eV_per_atom_of_its_element": {"Nb 4d": 0.62, "Co 3d": 0.56, "P 3p": 0.078}}, "ground_state": {"method": "r²SCAN", "program": "our DFT code", "energy_above_hull_meV_per_atom": 0, "magnetic_order": "ferromagnetic"}, "notes_on_the_results": {"notes": ["Within 1.5 eV of the Fermi level the density of states, per eV and atom and averaged over about 0.1 eV, is highest (1.37) at −1.45 eV. It stays above half of that from −2.33 to −1.02 eV. Within 1.5 eV of the Fermi level it is lowest (0.43) at +0.10 eV."]}, "run_times": {"this_property": ["Our DFT code, r²SCAN single point with density of states (12 atoms, 300 k-points, 1,980-point k-mesh for the density of states, spin-polarised): 60 s on 16 vCPUs (AMD EPYC)."]}}